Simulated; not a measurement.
{"formula": "RbTl2AsBr6", "space_group": "R-3", "property": "refractive index and optical absorption", "method": {"name": "r²SCAN+rVV10 by independent particles, moved to HSE06's gap, without excitons, local fields, phonons or spin–orbit coupling", "program": "dft", "known_error": "In our tests on 54 crystals with direct gaps over 1.2 eV, it missed the refractive index measured below the gap by 3% on average, while Abbe numbers were about a quarter too high, and absorption near the edge was often only half the measured."}, "notes": ["The onsets share the error of HSE06's gap. In our tests on 150 semiconductors to which it gave 1 to 4 eV, HSE06 missed the measured gap by 0.3 eV on average, and was up to about 1 eV too narrow in ionic ones.", "In our tests on five halides of Tl or Pb, HSE06's gap with the coupling was 0.4 to 1.0 eV narrower than the measured one.", "Coordinates of k are in the reciprocal axes of the conventional cell.", "The remaining notes are on the crystal's structure and ground state.", "Without spin–orbit coupling, the gap in r²SCAN+rVV10 of a halide of Tl or Pb is typically about 10% too narrow.", "With spin–orbit coupling a gap in r²SCAN+rVV10 is usually too narrow, so it needn't be nearer the real one than the gap without."], "caution": "Some of these results are doubtful; see the notes after them.", "values": {"refractive_index_at_long_wavelengths": 2.12, "electronic_permittivity": 4.49, "refractive_index_at_589_nm": 2.24, "birefringence_at_long_wavelengths": 0.001, "birefringence_at_589_nm": 0.004, "abbe_number": 12, "onset_of_direct_absorption_at_1_per_μm_eV": 3.88, "onset_above_band_gap_eV": 0.24, "onset_of_direct_absorption_at_10_per_μm_eV": 3.89, "direct_absorption_at_589_nm_per_μm": 0, "efficiency_of_an_ideal_solar_cell_0.5_μm_thick_by_direct_absorption_percent": 0.1}, "structure": {"cell": {"a": 8.417, "c": 17.457}, "sites": [["Rb", "3a", 0, 0, 0], ["Tl", "6c", 0, 0, 0.2692], ["As", "3b", 0, 0, 0.5], ["Br", "18f", 0.03, 0.2712, 0.5874]], "relaxed_in": "r²SCAN+rVV10", "starting_structure": "a calculated one from the Alexandria database"}, "ground_state": {"method": "r²SCAN+rVV10", "program": "dft", "energy_above_hull_meV_per_atom": 69, "magnetic_order": "none"}, "notes_on_the_results": {"notes": ["Every transition is moved up by 0.53 eV, which makes the least direct gap 3.88 eV, as in HSE06. The band gap in HSE06 is 3.63 eV, and without phonons nothing is absorbed between the two.", "The transition across r²SCAN+rVV10's least direct gap, at the zone-boundary point k = (0.5, 0, 0.5), is allowed: its Kane energy 2|p|²/m is 1.53 eV, as a mean over polarisations (1.8 across c and 0.88 along c).", "Up to 11 eV, the mean ε₂, smoothed by 0.1 eV, has peaks of 7.1 at 4.1 eV, 9.2 at 5.5 eV and 1.8 at 8.5 eV.", "Spin–orbit coupling, which is left out, narrows the least direct gap by 0.13 eV, and may move the onsets by as much.", "The remaining notes are on the crystal's structure and ground state.", "The crystal's relaxation began in space group R3 with 10 atoms in the primitive cell, and ended within 0.03 Å of the higher symmetry of space group R-3."]}, "run_times": {"this_property": ["HSE06 single point with band energies (10 atoms, 3×3×3 k-mesh, bands at 4 k-points): 37 s on 16 vCPUs (Intel Xeon).", "r²SCAN+rVV10 single point with independent-particle optics (10 atoms, 4×4×4 k-mesh, 107 bands, k·p interpolation between the k-points): 78 s on 4 vCPUs (Intel Xeon).", "r²SCAN+rVV10 single point with independent-particle optics (10 atoms, 4×4×4 k-mesh, 1 k-point for the optics, 25 empty bands): 50 s on 4 vCPUs (Intel Xeon).", "Together these used 18 vCPU-minutes."]}}